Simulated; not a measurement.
{"film": "Rh", "face": "Rh(111)", "precursor": "Rh(CH2CHCHCH2)Cp", "co_reactants": ["CH3CH2I", "H2"], "abbreviations": {"CpH": "cyclopentadiene, C5H6", "Cp": "cyclopentadienyl, C5H5"}, "about": "A calculated cycle of thermal atomic layer deposition (ALD), in growth on one face of the film itself, so it says nothing of nucleation on another material. Its values are calculated, and use a measurement only where they say so. The precursor and the process may never have been tried, and volatility wasn't calculated. * marks an adsorbed species, (g) a gas and (s) a solid. Formulas show which atoms are joined, and no multiple bonds.", "caveat": "In rev-vdW-DF2's tests of this slab with Cl, CO and an adatom, a finer k-mesh than the energies' moved an energy of adsorption by up to 0.01 eV (0.6%), a wider cell (where the site was the same) by 0.04 eV (2.1%), and more held layers by 0.06 eV (3.0%), where the percentages are of those energies' mean size. The clean slab has no moment in rev-vdW-DF2, but r²SCAN+rVV10 has a magnetic state that is 3 meV an atom lower, which isn't used.", "series": ["Thermal ALD on Rh(111) with CH3CH2I and then H2, in which the metal's precursor changes", "Thermal ALD on Rh(111) from Rh(CH2CHCHCH2)Cp, in which the co-reactant changes", "Thermal ALD from Rh(CH2CHCHCH2)Cp and CH3CH2I and then H2, in which the film or its face changes"], "conditions": "Rh(CH2CHCHCH2)Cp at 10 Pa for 2 s, then CH3CH2I at 100 Pa for 10 s, then H2 at 100 Pa for 10 s, each followed by 5 s in vacuum.", "method": {"slab": "The slab was cut from the crystal at rev-vdW-DF2's lattice (a = 3.811 Å), and is 6.6 Å thick, with its lowest 50% of atoms held.", "dft": "Plane-wave PAW DFT in our DFT code. Each adsorbed fragment and each step was calculated alone on a slab about 11 to 14 Å wide. Learned potentials proposed poses and paths, and rev-vdW-DF2 gave the structures and the adsorbates' harmonic vibrations. r²SCAN+rVV10, optB88-vdW and RPBE are single points on those. optB88-vdW is close kin to rev-vdW-DF2, so their agreement shows little. RPBE has no dispersion, and can leave a molecule unbound on those structures, which acts as a false barrier to its landing, so its kinetics means little for bulky precursors.", "network": "The steps were listed by rule: the loss of each ligand, the scissions of small fragments, chosen transfers of H and of ligands, and the ways to volatile products. A step outside that list may be faster. A metal complex or silane that any of our cycles doses is taken only in the pose in which it lands, even where a step makes it on the face. Some have a form that is lower by 0.2 to about 2 eV, so such a step can be far too slow. A larger ligand breaks down only by the one or two routes that a rough search with the learned potential PET-MAD found easiest, and takes H in one order. That choice matters: for one Ru precursor, adding other cycles' carbon fragments cut the growth 7 to 600 times, and the precursor's own deposition thousands of times.", "rates": "Harmonic transition-state theory, on the adsorbates' own modes less a saddle's lowest, with those under 50 cm⁻¹ raised to that, and ideal gases with their full entropy. There's no tunnelling, and equivalent paths count once. Diffusion and a molecule's landing in its adsorbed state are assumed to have no barrier. An atom joins or leaves a solid, with no barrier, as a bare adatom. On a flat face a lone one usually lies well above the solid, so the last ligand may leave more easily at a real step or island. A metal atom can also do so with one of the face's O, as at a kink, and in a further run with one halogen. Either can give etching, which may or may not be real. Where DFT's layers of a compound film's own elements, or of Al or Zn, gather into islands, atoms also pass straight between those and the solids, which can speed etching as well as growth, though a step's values are a lone adatom's. Other atoms first have to leave theirs.", "simulation": "Our own mean-field rate equations, with 15 sites a nm² and nothing fitted to measurements, ran from the clean face for up to 100 cycles. Residues can go on building up for thousands, so even a growth that isn't marked as still changing may later fall, or stop. By-products never return, one with a metal, Si or B but no C or H leaves no faster than its vapour pressure in that functional allows (where it isn't also a reactant, and the calculated solids and 100 Pa of O2 can make it up; RPBE's is often many powers of ten above the others', and can give false etching), and the face keeps its structure. In a cycle, residues stay on top and block the face, and a solid that their chemical potentials favour is only noted. The precursor was also run by itself, on the steps that all its cycles on this face share, and once more with its metal's carbides, nitrides, oxides and phosphides free to grow and one atomic layer of the film within reach. Any carbon of its own can also become graphite, with no barrier, in a third such run, and in no other. In those three its own O, and its N except on a nitride, are crowded as its other fragments are. No other solid has a surface of its own, so the model can miss the growth of an oxide that ends a real window. The cycles ended sooner only where they repeated exactly, or were very slow to integrate. Any others are marked as still changing if their deposit varied by over 5% plus 0.005 atoms a nm² in the last 30, unless they swing. A swing's mean can depend on the time steps. Bare foreign adatoms that are under 1e-20 a site name no solid, unless the face also holds islands of them, or bare carbon chains.", "crowding": "A fragment's binding weakens as in DFT's layers of it, or of one with the same two or more atoms other than H, and steeply beyond the densest, which a small cell can make too sharp for a large ligand. Any other, and NH3, is raised by the layer's spreading pressure times its van der Waals footprint, and if it's volatile by at most its binding. Any attraction in DFT's layers is left out, unless single atoms gather into islands. A gas with a calculated vapour pressure counts as volatile above 1e-4 Pa, a sharp switch that can itself start or stop the growth. Only this cycle's own layers lend their curves, so another cycle on this face may crowd the same fragment differently. A molecule that may lie on top of the layer takes almost no room, so one that evaporates slowly can pile up past a layer. A metal complex's saddle is raised as its reactants are, and any other by the mean of its two sides. There are no hydrogen bonds between unlike species, so NH3 and H2O are hindered too much. In 5678 of our rev-vdW-DF2 calculations of a fragment or a saddle in a layer of another, made after this rule was chosen, the mean rise was 0.52 eV, and 0.80 eV by this rule, whose mean error was 0.50 eV (77% of the rises' mean size). 40% of those layers were of O, CO, Cl or F, and 75% on pure metals. A full layer can jam, since a step's products need their whole size in it, which can give a false lack of growth. Growth can be very sensitive to those sizes: making one residue 7% smaller cut one cycle's a hundredfold, and giving fragments that differ only in H their own sizes, in place of one, moved some onsets by over 200 K, in several functionals alike. The model also assumes that H crowds only H, that bare metal atoms crowd only each other, that a co-reactant's own O, N, halogen, Si, B, Al or Zn species crowd only each other (but for O beside a halide or oxide precursor), and that all the rest crowd each other. In DFT's layers those groups do crowd each other. The assumption stands in for a real layer's defects and for reactions on top of it, so the groups' amounts can add up to more than a real face holds. One further run has a single group. Where a layer was calculated in two cells, and its lone fragment binds more strongly in the wider one than in the narrower, that gain counts as part of the crowding here, also for the fragments that take its curve, and so isn't in the printed steps."}, "checks_against_measurements": ["This model missed our pass mark against published processes (70% of each outcome right, and temperatures within 50 K, better than guessing their median and 75% in order). So did an earlier version, whose cases guided its changes. It ran at its own doses, on flat faces, and is fitted to no case, but wasn't built blind to any. Growth counted, self-limited or not, at any temperature that the paper tried, unless one foreign solid stayed favoured. The figures are rev-vdW-DF2's. Its new cases are too few for a pass. Of 6 processes that grew the metal, it grew it in 3, but all of those are just old cases with one more dose. In 6 that grew an oxide or a nitride, it grew no metal, but nothing else either. For 7 precursors, its temperatures of decomposition were a mean 219 K from the published ones (42% of the absolute temperature; +162 K with its sign), or 120 K (23%; +40 K) if their carbon can become graphite, against 85 K for guessing their median. Many of the published ones are only upper bounds, and one is disputed. On the old cases, which are no test of the changes, it grew the metal in 19 of the 24 that did (RPBE in 4, and rev-vdW-DF2 in 2 if every adsorbate crowds every other), and wrongly in 3 of the 11 that didn't. It was off by 78 K (16%; +58 K) in 18 lowest reported temperatures of growth, against 47 K for guessing, and by 267 K (50%; +255 K) in 8 of decomposition, or 126 K (24%; +37 K) with graphite, against 86 K. Temperatures outside 50 to 650 °C count as those ends, and without graphite 9 of the 15 precursors didn't decompose below 650 °C. Most of the processes that grew the metal burn the ligands of Ru, Rh or Ir, and none confirms the model's growth from a chloride, or of a silicide or an aluminide.", "Against the tabulated enthalpies of 26 whole reactions of 12 precursors (halides, carbonyls and RuO₄), for each molecule of precursor, the mean absolute error was 1.57 eV (47% of the mean size) in rev-vdW-DF2, 1.59 (47%) in r²SCAN+rVV10, 1.94 (57%) in optB88-vdW and 1.76 (52%) in RPBE. Every one was too far uphill in every method, so the methods' spread doesn't show this error. VASP repeated three of them in all but RPBE, and was a further 0.05 to 0.36 eV uphill (2% to 13% of the error). In rev-vdW-DF2, 93 differences between them of over 0.3 eV (5.1 on average) were 15% off, and 95% had the right sign. So rev-vdW-DF2 missed our pass mark (0.5 eV and 15%). For 3 that burn two precursors' ligands, the mean absolute error was 5.53 eV (8.9% of the mean size) in rev-vdW-DF2, 4.46 (7.1%) in r²SCAN+rVV10, 5.67 (9.1%) in optB88-vdW and 4.88 (7.8%) in RPBE. So rev-vdW-DF2 missed our pass mark (the same).", "Against 15 barriers of small molecules on Ru, Rh, Ir and NiAl, derived from measurements (three are those of functionals that match molecular beams, one of them RPBE), the mean absolute error was 0.41 eV (46% of the mean size) in rev-vdW-DF2, 0.50 (55%) in r²SCAN+rVV10, 0.35 (39%) in optB88-vdW and 0.16 (18%) in RPBE. On average rev-vdW-DF2 put the 7 from the gas 0.56 eV (77%) too low, the 5 splittings on the surface 0.29 eV (31%) too low and the 3 recombinations 0.28 eV (22%) too high. In rev-vdW-DF2, 29 differences between them of over 0.2 eV (0.87 on average) were 58% off, and 86% had the right sign. So rev-vdW-DF2 missed our pass mark (0.2 eV and 25%, with differences under 50% off and 85% right in sign). RPBE met it. Trends between faces are barely tested. No measured case had a halogen, a precursor or a large ligand, or was on Mo or a silicide.", "Against 9 binding energies of H, O and small molecules on Ru, Rh and Ir, derived from measurements, the mean absolute error was 0.33 eV (29% of the mean size) in rev-vdW-DF2, 0.49 (43%) in r²SCAN+rVV10, 0.33 (29%) in optB88-vdW and 0.29 (25%) in RPBE. In rev-vdW-DF2, all of them were too strong. RPBE's error is mostly that of NH₃ and two alkanes, which it binds too weakly or not at all. In rev-vdW-DF2, 7 differences between them of over 0.2 eV (0.61 on average) were 25% off, and 100% had the right sign. So rev-vdW-DF2 missed our pass mark (0.2 eV and 25%, with differences under 50% off and 85% right in sign). Trends between faces are barely tested. No measured case had a halogen, a precursor or a large ligand, or was on Mo or a compound."], "this_network": {"fragments": 71, "steps": {"with a saddle": 88, "with no saddle on their lowest proposed path": 1, "with an estimated top": 3, "dropped, since a fragment of theirs falls apart by itself": 3}, "layers": 10}, "how_steps_are_given": "Each functional's list is the reaction energy and the barrier (electronic, in eV), and log10 of the rate constant per second at 200, 300 and 400 °C. All are for the bare face, and count from reactants that lie apart, so crowding changes them. A rate is the constant times each reactant's coverage, and a landing's is for one site at its dose's pressure. The bonds and the prefactor are rev-vdW-DF2's, and the prefactor goes with the electronic barrier at 300 °C. The lists of fastest steps rank only scissions, chosen transfers and desorption, and not additions or most other reverse steps, which may be faster.", "cycle": {"simulation": "rev-vdW-DF2's at 350 °C", "outcome": "self-limited growth", "its last cycle's balance for each Rh atom, to two figures, without traces but with side reactions, which an endless supply of gas can make huge": "Rh(CH2CHCHCH2)Cp(g) + 0.97 CH3CH2I(g) + 11 H2(g) → Rh(s) + 0.14 CpH(g) + 1.1 C2H4(g) + 0.064 I2(g) + 7.9 CH4(g) + 0.84 HI(g)", "route": "One closed route along that cycle's net flows, for one unit of Rh. Others run beside it, so its net reaction needn't be the balance. On balance this route takes up no CH3CH2I.", "net": {"reaction": "Rh(CH2CHCHCH2)Cp(g) + 25/2 H2(g) → Rh(s) + 9 CH4(g)", "electronic energy, and free energy at 200, 300 and 400 °C with each gas at 1 bar, in eV": {"rev-vdW-DF2": [-10.9, -6.87, -6.43, -5.95], "r²SCAN+rVV10": [-12.12, -8.1, -7.65, -7.17], "optB88-vdW": [-10.9, -6.88, -6.43, -5.95], "RPBE": [-11.78, -7.75, -7.31, -6.83]}, "agreement": "The functionals agree on the sign at 300 °C, where they differ by up to 1.22 eV, or 18% of its mean size.", "by_other_methods": {"about": "Enthalpy at 298 K, partly from measurement. The gases and the solid's free atoms are in each method, in Gaussians, with rev-vdW-DF2's vibrations. The atoms condense by their elements' measured enthalpies of sublimation (CRC Handbook, 2000), and a compound forms from its elements in rev-vdW-DF2. It has no spin–orbit coupling, whose lowering of a heavy atom would put deposition further downhill. No rate or simulation uses it. Against the tabulated enthalpies of 12 reductions of gaseous halides and oxides by H₂, the mean absolute error was 0.46 eV (20% of the mean size) in ωB97M-V, 0.55 (23%) in ωB97M(2) and 0.35 (15%) in CCSD(T). So ωB97M-V missed our pass mark (0.5 eV and 15%). On the 26 reactions by which the slabs' methods were checked, the mean absolute error was 0.72 eV (21% of the mean size) in ωB97M-V, 0.85 (25%) in ωB97M(2) and 0.32 (9.4%) in CCSD(T). On the 3 that burn ligands, the mean absolute error was 1.68 eV (2.7% of the mean size) in ωB97M-V, 1.68 (2.7%) in ωB97M(2) and 0.32 (2.1%) in CCSD(T) (on the 1 that gave a value). No scored case had Rh or Ir.", "enthalpy_at_25_°C_eV": {"CCSD(T)": -9.66, "ωB97M-V": -10.45, "ωB97M(2)": -9.74}}}, "doses": [{"dose": "Rh(CH2CHCHCH2)Cp", "sum": "Rh(CH2CHCHCH2)Cp(g) → Rh(s) + CCHCHCHC* + CCHCHC* + 3 H2(g)", "steps": [{"step": "Rh(CH2CHCHCH2)Cp(g) → Rh(CH2CHCHCH2)(Cp)*", "rev-vdW-DF2": [-2.83, 0.0, 3.7, 3.7, 3.7], "r²SCAN+rVV10": [-3.29, 0.0, 3.7, 3.7, 3.7], "optB88-vdW": [-2.8, 0.0, 3.7, 3.7, 3.7], "RPBE": [-0.57, 0.0, 3.7, 3.7, 3.5]}, {"step": "Rh(CH2CHCHCH2)(Cp)* → Rh(CH2CHCHCH2)* + (Cp)*", "rev-vdW-DF2": [-0.59, 0.0, 12.3, 12.3, 12.3], "r²SCAN+rVV10": [-0.69, 0.0, 12.3, 12.3, 12.3], "optB88-vdW": [-0.6, 0.0, 12.5, 12.5, 12.4], "RPBE": [-0.5, 0.0, 12.6, 12.6, 12.5], "bonds_at_the_saddle": "Rh–C 2.68 Å", "log10_prefactor": 12.3}, {"step": "(Cp)* → CHCHCHCHCH*", "rev-vdW-DF2": [0.36, 1.14, 1.6, 3.6, 5.0], "r²SCAN+rVV10": [0.31, 1.17, 1.3, 3.3, 4.8], "optB88-vdW": [0.44, 1.2, 0.9, 3.0, 4.5], "RPBE": [0.47, 1.23, 0.6, 2.8, 4.3], "bonds_at_the_saddle": "C–C 1.99 Å", "log10_prefactor": 13.6}, {"step": "Rh(CH2CHCHCH2)* → Rh(CH2CHCHCH)* + H*", "rev-vdW-DF2": [-0.21, 0.44, 9.5, 10.0, 10.4], "r²SCAN+rVV10": [-0.3, 0.39, 10.0, 10.5, 10.8], "optB88-vdW": [-0.1, 0.59, 7.9, 8.7, 9.3], "RPBE": [0.11, 0.63, 7.4, 8.3, 8.9], "bonds_at_the_saddle": "C–H 1.60 Å", "log10_prefactor": 13.9}, {"step": "Rh(CH2CHCHCH)* → Rh* + CH2CHCHCH*", "rev-vdW-DF2": [0.23, 0.53, 7.6, 8.6, 9.2], "r²SCAN+rVV10": [0.28, 0.53, 7.5, 8.5, 9.2], "optB88-vdW": [0.24, 0.55, 7.3, 8.3, 9.0], "RPBE": [0.22, 0.6, 6.8, 7.9, 8.6], "bonds_at_the_saddle": "Rh–C 2.73 Å", "log10_prefactor": 13.2}, {"step": "CHCHCHCHCH* → CHCHCHCHC* + H*", "rev-vdW-DF2": [-0.25, 0.33, 10.6, 11.1, 11.4], "r²SCAN+rVV10": [-0.31, 0.31, 10.8, 11.2, 11.5], "optB88-vdW": [-0.2, 0.38, 10.0, 10.6, 11.0], "RPBE": [-0.22, 0.37, 10.2, 10.7, 11.1], "bonds_at_the_saddle": "C–H 1.57 Å", "log10_prefactor": 13.9}, {"step": "CHCHCHCHC* → CCHCHCHC* + H*", "rev-vdW-DF2": [-0.23, 0.39, 10.6, 11.1, 11.6], "r²SCAN+rVV10": [-0.3, 0.35, 11.0, 11.5, 11.9], "optB88-vdW": [-0.21, 0.42, 10.2, 10.8, 11.3], "RPBE": [-0.27, 0.37, 10.8, 11.3, 11.7], "bonds_at_the_saddle": "C–H 1.50 Å", "log10_prefactor": 14.5}, {"step": "CH2CHCHCH* → CH2CHCHC* + H*", "rev-vdW-DF2": [-0.17, 0.39, 10.1, 10.7, 11.1], "r²SCAN+rVV10": [-0.27, 0.33, 10.7, 11.2, 11.5], "optB88-vdW": [-0.09, 0.47, 9.2, 9.9, 10.4], "RPBE": [-0.13, 0.43, 9.6, 10.2, 10.7], "bonds_at_the_saddle": "C–H 1.56 Å", "log10_prefactor": 14.1}, {"step": "CH2CHCHC* → CHCHCHC* + H*", "rev-vdW-DF2": [-0.03, 0.61, 7.8, 8.7, 9.3], "r²SCAN+rVV10": [-0.11, 0.59, 8.1, 8.9, 9.5], "optB88-vdW": [0.13, 0.73, 6.5, 7.6, 8.4], "RPBE": [0.15, 0.76, 6.3, 7.4, 8.2], "bonds_at_the_saddle": "C–H 1.62 Å", "log10_prefactor": 14.1}, {"step": "CHCHCHC* → CCHCHC* + H*", "rev-vdW-DF2": [-0.25, 0.33, 10.8, 11.2, 11.5], "r²SCAN+rVV10": [-0.31, 0.3, 11.0, 11.4, 11.7], "optB88-vdW": [-0.21, 0.38, 10.2, 10.7, 11.1], "RPBE": [-0.23, 0.36, 10.4, 10.9, 11.3], "bonds_at_the_saddle": "C–H 1.57 Å", "log10_prefactor": 14.1}, {"step": "2 H* → H2*, with no saddle by assumption", "times": "3", "note": "Many starts of H2* fell apart as they relaxed on the learned potential PET-MAD, so the simulation lets it split and rejoin with no saddle, beside any path that has one. DFT didn't test that.", "reaction_energy_eV": {"rev-vdW-DF2": 0.57, "r²SCAN+rVV10": 0.62, "optB88-vdW": 0.53, "RPBE": 0.53}}, {"step": "H2* → H2(g)", "times": "3", "rev-vdW-DF2": [0.47, 0.47, 9.4, 10.2, 10.7], "r²SCAN+rVV10": [0.65, 0.65, 7.4, 8.6, 9.3], "optB88-vdW": [0.39, 0.39, 10.3, 10.9, 11.3], "RPBE": [0.22, 0.22, 12.0, 12.3, 12.6], "log10_prefactor": 14.3}, {"step": "Rh* → Rh(s)", "reaction_energy_eV": {"rev-vdW-DF2": -1.55, "r²SCAN+rVV10": -1.62, "optB88-vdW": -1.47, "RPBE": -1.36}}]}, {"dose": "H2", "sum": "CCHCHCHC* + CCHCHC* + 31/2 H2(g) → 9 CH4(g)", "steps": [{"step": "H2(g) → H2*", "times": "31/2", "rev-vdW-DF2": [-0.47, 0.0, 5.8, 5.7, 5.7], "r²SCAN+rVV10": [-0.65, 0.0, 5.8, 5.7, 5.7], "optB88-vdW": [-0.39, 0.0, 5.8, 5.7, 5.7], "RPBE": [-0.22, 0.0, 5.8, 5.7, 5.7]}, {"step": "H2* → 2 H*", "times": "31/2", "rev-vdW-DF2": [-0.57, 0.02, 13.0, 13.1, 13.1], "r²SCAN+rVV10": [-0.62, 0.01, 13.0, 13.1, 13.1], "optB88-vdW": [-0.53, 0.04, 13.0, 13.1, 13.1], "RPBE": [-0.53, 0.03, 13.0, 13.1, 13.1], "bonds_at_the_saddle": "H–H 1.17 Å", "log10_prefactor": 13.3}, {"step": "CCHCHCHC* + H* → CHCHCHCHC*", "rev-vdW-DF2": [0.23, 0.62, 6.4, 7.6, 8.4], "r²SCAN+rVV10": [0.3, 0.65, 6.1, 7.3, 8.2], "optB88-vdW": [0.21, 0.63, 6.3, 7.5, 8.3], "RPBE": [0.27, 0.64, 6.2, 7.4, 8.3], "bonds_at_the_saddle": "C–H 1.50 Å", "log10_prefactor": 13.0}, {"step": "CHCHCHCHC* → CHCHCHC* + CH*", "rev-vdW-DF2": [0.06, 1.15, 1.6, 3.7, 5.1], "r²SCAN+rVV10": [-0.03, 1.19, 1.2, 3.3, 4.8], "optB88-vdW": [0.15, 1.14, 1.7, 3.7, 5.2], "RPBE": [0.12, 1.09, 2.3, 4.2, 5.6], "bonds_at_the_saddle": "C–C 1.96 Å", "log10_prefactor": 13.8}, {"step": "CCHCHC* + H* → CHCHCHC*", "rev-vdW-DF2": [0.25, 0.58, 7.1, 8.2, 9.0], "r²SCAN+rVV10": [0.31, 0.62, 6.7, 7.8, 8.7], "optB88-vdW": [0.21, 0.58, 7.0, 8.1, 8.9], "RPBE": [0.23, 0.59, 7.0, 8.1, 8.9], "bonds_at_the_saddle": "C–H 1.57 Å", "log10_prefactor": 13.3}, {"step": "CHCHCHC* → CHCHC* + CH*", "times": "2", "rev-vdW-DF2": [0.0, 0.92, 3.6, 5.3, 6.4], "r²SCAN+rVV10": [-0.09, 0.96, 3.2, 4.9, 6.1], "optB88-vdW": [0.0, 0.94, 3.4, 5.1, 6.3], "RPBE": [-0.01, 0.94, 3.5, 5.1, 6.3], "bonds_at_the_saddle": "C–C 1.94 Å", "log10_prefactor": 13.4}, {"step": "CHCHC* → CHC* + CH*", "times": "2", "rev-vdW-DF2": [-0.07, 1.14, 2.0, 4.1, 5.5], "r²SCAN+rVV10": [-0.16, 1.19, 1.5, 3.6, 5.1], "optB88-vdW": [0.0, 1.17, 1.7, 3.8, 5.2], "RPBE": [-0.01, 1.18, 1.6, 3.7, 5.2], "bonds_at_the_saddle": "C–C 2.00 Å", "log10_prefactor": 14.1}, {"step": "CHC* + H* → C2H2*", "times": "2", "rev-vdW-DF2": [-0.27, 0.7, 6.0, 7.3, 8.3], "r²SCAN+rVV10": [-0.17, 0.75, 5.4, 6.8, 7.8], "optB88-vdW": [-0.4, 0.7, 6.0, 7.3, 8.3], "RPBE": [-0.39, 0.7, 6.0, 7.3, 8.2], "bonds_at_the_saddle": "C–H 1.61 Å", "log10_prefactor": 13.5}, {"step": "C2H2* → 2 CH*", "times": "2", "rev-vdW-DF2": [-0.46, 0.68, 6.0, 7.1, 8.0], "r²SCAN+rVV10": [-0.57, 0.65, 6.3, 7.4, 8.2], "optB88-vdW": [-0.4, 0.73, 5.4, 6.7, 7.6], "RPBE": [-0.4, 0.72, 5.5, 6.8, 7.7], "bonds_at_the_saddle": "C–C 2.31 Å", "log10_prefactor": 13.1}, {"step": "CH* + H* → CH2*", "times": "9", "rev-vdW-DF2": [0.59, 0.64, 6.3, 7.5, 8.4], "r²SCAN+rVV10": [0.65, 0.69, 5.7, 7.1, 8.0], "optB88-vdW": [0.56, 0.64, 6.3, 7.6, 8.4], "RPBE": [0.55, 0.62, 6.6, 7.8, 8.6], "bonds_at_the_saddle": "C–H 1.44 Å", "log10_prefactor": 13.2}, {"step": "CH2* + H* → CH3*", "times": "9", "rev-vdW-DF2": [0.18, 0.59, 6.7, 7.9, 8.7], "r²SCAN+rVV10": [0.23, 0.64, 6.1, 7.4, 8.3], "optB88-vdW": [0.12, 0.58, 6.8, 7.9, 8.8], "RPBE": [0.14, 0.58, 6.8, 7.9, 8.8], "bonds_at_the_saddle": "C–H 1.58 Å", "log10_prefactor": 13.1}, {"step": "CH3* + H* → CH4*", "times": "9", "rev-vdW-DF2": [0.05, 0.67, 6.7, 8.0, 9.0], "r²SCAN+rVV10": [0.22, 0.79, 5.3, 6.9, 8.1], "optB88-vdW": [-0.15, 0.57, 7.7, 8.9, 9.8], "RPBE": [-0.47, 0.44, 9.0, 10.0, 10.7], "bonds_at_the_saddle": "C–H 1.55 Å", "log10_prefactor": 13.9}, {"step": "CH4* → CH4(g)", "times": "9", "rev-vdW-DF2": [0.14, 0.14, 11.2, 11.3, 11.3], "r²SCAN+rVV10": [0.21, 0.21, 10.6, 10.8, 10.9], "optB88-vdW": [0.19, 0.19, 10.8, 10.9, 11.0], "RPBE": [-0.11, 0.0, 13.0, 13.1, 13.1], "log10_prefactor": 12.6}]}]}, "competing_reactions": {"fastest_steps_of_each_reactant_and_ligand": {"Rh(CH2CHCHCH2)(Cp)*": [{"step": "Rh(CH2CHCHCH2)(Cp)* → Rh(CH2CHCHCH2)* + (Cp)*", "values": "as above"}, {"step": "Rh(CH2CHCHCH2)(Cp)* → Rh(cyclo[CCHCHCHCH])(CH2CHCHCH2)* + H*", "rev-vdW-DF2": [-0.86, 0.54, 8.0, 8.8, 9.4], "r²SCAN+rVV10": [-1.03, 0.54, 7.9, 8.8, 9.3], "optB88-vdW": [-0.76, 0.58, 7.6, 8.4, 9.1], "RPBE": [-0.59, 0.69, 6.4, 7.4, 8.2], "bonds_at_the_saddle": "C–H 1.60 Å", "log10_prefactor": 13.5}, {"step": "Rh(CH2CHCHCH2)(Cp)* → Rh(CH2CHCHCH)(Cp)* + H*", "note": "Its top is the highest of several saddles.", "rev-vdW-DF2": [-0.66, 0.63, 7.7, 8.6, 9.2], "r²SCAN+rVV10": [-0.72, 0.57, 8.3, 9.0, 9.6], "optB88-vdW": [-0.61, 0.76, 6.3, 7.4, 8.1], "RPBE": [-0.7, 0.95, 4.3, 5.7, 6.7], "bonds_at_the_saddle": "C–H 1.59 Å", "log10_prefactor": 14.1}, {"step": "Rh(CH2CHCHCH2)(Cp)* → Rh(CH2CHCHCH2)Cp(g)", "rev-vdW-DF2": [2.83, 2.83, -12.5, -7.3, -3.7], "r²SCAN+rVV10": [3.29, 3.29, -17.4, -11.3, -7.1], "optB88-vdW": [2.8, 2.8, -12.2, -7.0, -3.4], "RPBE": [0.57, 0.57, 11.6, 12.6, 13.1], "log10_prefactor": 17.6}], "CH3CH2I*": [{"step": "CH3CH2I* → C2H4* + H* + I*", "note": "In DFT further bonds parted beyond its top. No minimum was found for CH2CH2I*, whose pieces stand for it.", "rev-vdW-DF2": [-1.58, 0.19, 11.8, 12.0, 12.2], "r²SCAN+rVV10": [-1.86, 0.21, 11.7, 11.9, 12.0], "optB88-vdW": [-1.49, 0.2, 11.7, 11.9, 12.1], "RPBE": [-1.22, 0.26, 11.1, 11.4, 11.6], "bonds_at_the_saddle": "C–H 1.20 Å", "log10_prefactor": 13.7}, {"step": "CH3CH2I* → C2H5* + I*", "rev-vdW-DF2": [-1.21, 0.39, 9.6, 10.2, 10.7], "r²SCAN+rVV10": [-1.4, 0.39, 9.6, 10.2, 10.7], "optB88-vdW": [-1.21, 0.4, 9.5, 10.1, 10.6], "RPBE": [-1.01, 0.54, 8.0, 8.9, 9.5], "bonds_at_the_saddle": "C–I 2.73 Å", "log10_prefactor": 13.6}, {"step": "CH3CH2I* → CH3CH2I(g)", "rev-vdW-DF2": [1.34, 1.34, 2.5, 4.8, 6.5], "r²SCAN+rVV10": [1.57, 1.57, 0.1, 2.8, 4.7], "optB88-vdW": [1.32, 1.32, 2.7, 5.0, 6.6], "RPBE": [0.32, 0.32, 13.0, 13.1, 13.1], "log10_prefactor": 16.6}], "H2*": [{"step": "H2* → 2 H*", "values": "as above"}, {"step": "H2* → H2(g)", "values": "as above"}], "CH2CHCHCH2*": [{"step": "CH2CHCHCH2* → CH2CHCCH2* + H*", "rev-vdW-DF2": [-0.04, 0.43, 9.8, 10.3, 10.7], "r²SCAN+rVV10": [-0.06, 0.43, 9.8, 10.3, 10.7], "optB88-vdW": [0.06, 0.53, 8.7, 9.5, 10.0], "RPBE": [0.1, 0.58, 8.2, 9.0, 9.6], "bonds_at_the_saddle": "C–H 1.61 Å", "log10_prefactor": 14.1}, {"step": "CH2CHCHCH2* → CH2CHCHCH* + H*", "rev-vdW-DF2": [-0.11, 0.5, 8.8, 9.5, 10.0], "r²SCAN+rVV10": [-0.14, 0.5, 8.7, 9.4, 9.9], "optB88-vdW": [-0.01, 0.6, 7.7, 8.6, 9.2], "RPBE": [0.05, 0.65, 7.2, 8.1, 8.8], "bonds_at_the_saddle": "C–H 1.59 Å", "log10_prefactor": 13.8}, {"step": "CH2CHCHCH2* → CH2CHCHCH2(g)", "rev-vdW-DF2": [2.32, 2.32, -6.1, -2.0, 1.0], "r²SCAN+rVV10": [2.73, 2.73, -10.5, -5.5, -2.1], "optB88-vdW": [2.23, 2.23, -5.2, -1.1, 1.7], "RPBE": [0.99, 0.99, 8.0, 9.7, 10.9], "log10_prefactor": 18.4}], "(Cp)*": [{"step": "(Cp)* → cyclo[CCHCHCHCH]* + H*", "rev-vdW-DF2": [0.69, 1.13, 2.8, 4.7, 6.0], "r²SCAN+rVV10": [0.66, 1.16, 2.6, 4.5, 5.9], "optB88-vdW": [0.74, 1.19, 2.3, 4.2, 5.6], "RPBE": [0.74, 1.19, 2.3, 4.2, 5.6], "bonds_at_the_saddle": "C–H 1.71 Å", "log10_prefactor": 14.7}, {"step": "(Cp)* → CHCHCHCHCH*", "values": "as above"}]}, "the_precursor_alone": {"about": "One dose and purge of the precursor on the clean face at 400 °C, in rev-vdW-DF2's simulation.", "gases_given_off_less_taken_up_per_nm2": {"H2(g)": 5.2, "Rh(CH2CHCHCH2)Cp(g)": -1.8, "CpH(g)": 0.04, "CH2CHCHCH2(g)": 0.021}, "left_on_each_nm2": {"CCHCHCHC*": 1.8, "CCHCHC*": 1.7}, "one_of_its_routes": "Rh(CH2CHCHCH2)Cp(g) → Rh(s) + CCHCHCHC* + CCHCHC* + 3 H2(g)", "steps": [{"step": "Rh(CH2CHCHCH2)Cp(g) → Rh(CH2CHCHCH2)(Cp)*", "values": "as above"}, {"step": "Rh(CH2CHCHCH2)(Cp)* → Rh(CH2CHCHCH2)* + (Cp)*", "values": "as above"}, {"step": "(Cp)* → CHCHCHCHCH*", "values": "as above"}, {"step": "Rh(CH2CHCHCH2)* → Rh(CH2CHCHCH)* + H*", "values": "as above"}, {"step": "Rh(CH2CHCHCH)* → Rh* + CH2CHCHCH*", "values": "as above"}, {"step": "CHCHCHCHCH* → CHCHCHCHC* + H*", "values": "as above"}, {"step": "CHCHCHCHC* → CCHCHCHC* + H*", "values": "as above"}, {"step": "CH2CHCHCH* → CH2CHCHC* + H*", "values": "as above"}, {"step": "CH2CHCHC* → CHCHCHC* + H*", "values": "as above"}, {"step": "CHCHCHC* → CCHCHC* + H*", "values": "as above"}, {"step": "2 H* → H2*, with no saddle by assumption", "times": "3", "values": "as above"}, {"step": "H2* → H2(g)", "times": "3", "values": "as above"}, {"step": "Rh* → Rh(s)", "values": "as above"}]}, "by_thermodynamics": {"about": "Each reactant's most favourable overall reaction by itself or with the film, whatever its rate, among the calculated solids and this network's gases, by rev-vdW-DF2's free energy at 300 °C.", "Rh(CH2CHCHCH2)Cp": {"reaction": "Rh(CH2CHCHCH2)Cp(g) → Rh(s) + 25/4 C(s) + 11/4 CH4(g)", "electronic energy, and free energy at 200, 300 and 400 °C with each gas at 1 bar, in eV": {"rev-vdW-DF2": [-4.74, -5.7, -5.88, -6.05], "r²SCAN+rVV10": [-4.87, -5.83, -6.01, -6.18], "optB88-vdW": [-4.88, -5.84, -6.02, -6.19], "RPBE": [-3.77, -4.73, -4.91, -5.08]}, "agreement": "The functionals agree on the sign at 300 °C, where they differ by up to 1.11 eV, or 19% of its mean size."}, "CH3CH2I": {"reaction": "1/3 Rh(s) + CH3CH2I(g) → 1/3 RhI3(s) + 3/4 C(s) + 5/4 CH4(g)", "electronic energy, and free energy at 200, 300 and 400 °C with each gas at 1 bar, in eV": {"rev-vdW-DF2": [-1.23, -1.23, -1.22, -1.21], "r²SCAN+rVV10": [-1.34, -1.34, -1.33, -1.33], "optB88-vdW": [-1.33, -1.33, -1.32, -1.32], "RPBE": [-0.8, -0.8, -0.79, -0.78]}, "agreement": "The functionals agree on the sign at 300 °C, where they differ by up to 0.54 eV, or 46% of its mean size."}, "H2": "none"}, "decomposition_in_the_gas": {"method": "Single points in Gaussian bases in our DFT code, on PBE0-D3(BJ) structures, for the single steps that a search with the learned potential OrbMol-v2 found likeliest. Saddles have transition-state theory's rates, and bonds that break without one a ceiling, from rejoining at every collision. The rates are for 10 Pa of the vapour in 100 Pa of N2, and are forward ones alone, so less is lost where the products rejoin. Surfaces, chains and routes of several steps aren't counted, and can be far faster. Against 5 measured rates of silanes' and aluminium alkyls' eliminations at high pressure, the rates were off by a mean factor of 18.1 in ωB97M-V, 19.8 in PBE0-D3(BJ) and 86.0 in r²SCAN-D4. As free-energy barriers, in ωB97M-V, 8 differences between them of over 0.2 eV (0.68 on average) were 29% off, and 100% had the right sign. So ωB97M-V missed our pass mark (tenfold, with differences under 50% off and 85% right in sign). No transition metal's rate was checked, nor the slowing at low pressure. These rates aren't in the simulation.", "Rh(CH2CHCHCH2)Cp": {"fastest_at_400_°C": "Rh(CH2CHCHCH2)Cp → RhCp + CH2CHCHCH2", "doubts": ["Some of these results are doubtful; see the notes after them."], "log10 of a ceiling on the calculated channels' forward rate per second at 200, 300 and 400 °C": {"ωB97M-V": [-13.3, -7.4, -3.3], "PBE0-D3(BJ)": [-15.5, -9.2, -4.9], "r²SCAN-D4": [-17.8, -11.2, -6.5], "ωB97M(2)": [-20.0, -13.0, -8.1], "CCSD(T)": [-18.4, -11.7, -6.9]}, "notes_on_the_results": {"doubts": ["The fastest channel, Rh(CH2CHCHCH2)Cp → RhCp + CH2CHCHCH2, needs a change of spin, so its real rate may be lower by many powers of ten.", "ωB97M-V's energy of Rh(CH2CHCHCH2)Cp → RhCp + CH2CHCHCH2 is 47 kJ/mol below CCSD(T)'s 361 (both electronic), so the main value is unsure."]}}, "CH3CH2I": {"fastest_at_400_°C": "CH3CH2I → C2H5 + I", "log10 of a ceiling on the calculated channels' forward rate per second at 200, 300 and 400 °C": {"ωB97M-V": [-9.1, -5.1, -2.4], "PBE0-D3(BJ)": [-9.4, -5.3, -2.5], "r²SCAN-D4": [-8.0, -4.2, -1.5], "ωB97M(2)": [-10.2, -6.0, -3.1], "CCSD(T)": [-10.0, -5.8, -3.0]}}, "H2": {"fastest_at_400_°C": "H2 → 2 H", "log10 of a ceiling on the calculated channels' forward rate per second at 200, 300 and 400 °C": {"ωB97M-V": [-39.8, -31.6, -25.8], "PBE0-D3(BJ)": [-38.0, -30.1, -24.5], "r²SCAN-D4": [-39.4, -31.3, -25.6], "ωB97M(2)": [-39.8, -31.6, -25.8], "CCSD(T)": [-40.2, -31.9, -26.1]}}}}, "simulated_growth": {"about": "Simulated every 25 °C. Growth is the metal's atoms a nm² in the last cycle, and counts from 0.15. It's unlimited, as in chemical vapour deposition, if it's over 30 or if a dose of the precursor by itself still deposits over a quarter as much after 200 to 1,900 s of it, on the shared steps, which lack any traps or routes that this cycle's add. That deposit may then still be changing, by tenfold or more. What one reactant deposits otherwise is named at about that share, and etching is a net loss of the metal. Such rates assume an endless supply of gas. Self-limited growth needn't be saturated, since the cycle may clear the residues that stop a reactant by itself. A window is where growth is self-limited, the metal's share of the deposit is within 9 at.% of the film's, the precursor doesn't go on depositing with its residues, and no foreign solid is named. One is named only if it's favoured at the end of every dose (in unlimited growth, of the precursor's), among the elements and the incomplete set of compounds, nearly all binary, that were calculated. The face also has to hold over one atom a nm² of each of its foreign elements, even if only in whole ligands, so a solid may be favoured within a window too. Of several, the one that gains most for each of its atoms is named, though another may be more stable. Wherever growth passed those tests as self-limited, up to five cycles were also run with the precursor's dose 100 times as long, and likewise with that of any co-reactant with Al or Zn. The precursor's part of a deposit is its metal, and that co-reactant's is all the rest. Unless that part was then under 4.5 atoms a nm², or under 7.5 times the usual growth, whole runs followed with the dose 10 and 100 times as long, and one that swings gives its mean. A rise from one length to the next is steep if each usual dose's length adds over 0.15 atoms a nm², and over a quarter of the usual growth. Growth doesn't count as self-limited where that part passes 45 atoms a nm² (80 for the precursor on a metal, with a co-reactant of Si or B, or with one of Al or Zn where the precursor alone deposits under 0.15) with or after a steep rise, even if it then levels off. Where the hundredfold dose gave under 45, but over 13.5 and over 22.5 times the usual growth, a dose 1,000 times as long was run too, which counts only if its own rise is steep. All those runs start from the clean face, which a longer dose can poison sooner, so a rise can be missed. The amounts are given up to 400 °C, and not for the further runs. All four functionals put every checked deposition from a halide, a carbonyl or RuO4 too far uphill, by about half of its enthalpy's mean size, so a lack of growth, or etching, may be false even where they agree.", "doubt": "As the precursor lands, a ligand already lets go of much of its hold on the metal, so its binding includes that, and its first barriers aren't those of the whole molecule. Whether a search finds such a form is partly chance, and can make similar precursors' binding differ by over 2 eV. The precursor's carbon has no sink in the model's main runs, so any that stays shuts the face, and limits the growth by assumption. A lack of deposition by the precursor alone, or a window's upper end, is therefore no sign that it's stable. In the other limit, if its carbon can also become graphite with no barrier, which may be too easy, the precursor alone first goes on depositing at 450 °C in rev-vdW-DF2. Only bare C atoms and chains become graphite, so any other fragments can jam the face, and delay that by over 100 K. ", "rev-vdW-DF2": {"°C": [100, 150, 200, 250, 300, 350, 400], "Rh in a cycle": [0, 0.099, 0.21, 0.69, 1.7, 1.8, 1.8], "Rh from the precursor alone, with no sink for its carbon": [0, 0, 0, 0, 0, 0, 0.0073], "Rh from the precursor alone, if its residues can form solids, and its carbon graphite, with no barrier": [0, 0, 0, 0, 0.0086, 0, 0], "still_changing_in_the_last_cycle": "50 to 75 and 150 °C", "earlier_cycles_that_did_grow_where_the_last_doesn't,_if_ten_or_more": {"50 °C": 94, "75 °C": 25, "100 °C": 18, "150 °C": 44}, "C left in broken ligands by its first dose": [12, 13, 14, 15, 15, 16, 16], "at_100_°C_where_the_cycles_give_no_growth": {"left_on_each_nm2": {"I*": 5.7, "CHCHC*": 5.3, "H*": 0.14}, "most_limiting_step": "None was confirmed. Making Rh(CH2CHCHCH2)(Cp)* → Rh(CH2CHCCH2)(Cp)* + H* ten times faster both ways raises the growth a few cycles later from 0.00068 to 0.0013, the most of 18 tried that pile up no residue, but that gain fades. Over the last 20 of 200 more cycles the mean growth is 2.7e-05 with that haste, and 2.5e-05 without. No other step was followed so long."}}, "r²SCAN+rVV10": {"°C": [100, 150, 200, 250, 300, 350, 400], "Rh in a cycle": [0, 0.55, 0.51, 2.8, 2.6, 2.2, 2.0], "Rh from the precursor alone, with no sink for its carbon": [0, 0, 0, 0, 0, 0, 0], "Rh from the precursor alone, if its residues can form solids, and its carbon graphite, with no barrier": [0, 0, 0, 0, 0.011, 0, 0], "still_changing_in_the_last_cycle": "75, 150 and 200 °C", "earlier_cycles_that_did_grow_where_the_last_doesn't,_if_ten_or_more": {"75 °C": 94}, "C left in broken ligands by its first dose": [15, 15, 15, 16, 17, 17, 18]}, "optB88-vdW": {"°C": [100, 150, 200, 250, 300, 350, 400], "Rh in a cycle": [0.11, 0.18, 0.22, 0.26, 1.6, 1.8, 1.7], "Rh from the precursor alone, with no sink for its carbon": [0.015, 0, 0, 0, 0, 0, 0.0091], "Rh from the precursor alone, if its residues can form solids, and its carbon graphite, with no barrier": [0.015, 0, 0, 0, 0.0079, 0, 0], "C left in broken ligands by its first dose": [7.2, 12, 13, 14, 14, 14, 14], "at_125_°C_where_the_cycles_give_no_growth": {"left_on_each_nm2": {"I*": 7.0, "CCHCHCHC*": 2.1, "CHCHC*": 1.2}}}, "RPBE": {"outcomes": {"50 to 75 °C": "self-limited growth", "100 to 300 °C": "no growth of Rh, with solid C favoured", "325 to 425 °C": "self-limited growth, with solid C favoured", "450 to 650 °C": "self-limited growth"}, "°C": [100, 150, 200, 250, 300, 350, 400], "Rh in a cycle": [0, 0.0068, 0, 0.018, 0.14, 0.41, 0.53], "Rh from the precursor alone, with no sink for its carbon": [0, 0, 0, 0, 0, 0, 0], "Rh from the precursor alone, if its residues can form solids, and its carbon graphite, with no barrier": [0, 0, 0, 0.0086, 0, 0.059, 1.7], "still_changing_in_the_last_cycle": "75 to 100 °C", "earlier_cycles_that_did_grow_where_the_last_doesn't,_if_ten_or_more": {"100 °C": 24, "300 °C": 10}, "C left in broken ligands by its first dose": [4.3, 8.5, 9.8, 11, 10, 8.9, 7.5]}, "rev-vdW-DF2, if every adsorbate crowds every other": {"50 to 125 °C": "self-limited growth", "150 °C": "no growth of Rh", "175 °C": "no growth of Rh, with solid C favoured", "200 to 300 °C": "self-limited growth, with solid C favoured", "325 to 575 °C": "self-limited growth", "600 to 650 °C": "unlimited growth, with solid C favoured"}, "rev-vdW-DF2, if a metal atom can join or leave the film with one halogen, as at a kink": {"50 to 100 °C": "no growth of Rh", "125 °C": "self-limited growth, with solid C favoured", "150 °C": "no growth of Rh", "175 °C": "self-limited growth", "200 to 275 °C": "self-limited growth, with solid C favoured", "300 to 600 °C": "self-limited growth", "625 to 650 °C": "unlimited growth, with solid C favoured"}}, "one_simulated_cycle": {"about": "Cycle 3 of rev-vdW-DF2's simulation at 350 °C, on each nm². Only the largest amounts are given.", "doses": [{"dose": "Rh(CH2CHCHCH2)Cp", "gases_given_off_less_taken_up": {"H2(g)": 5.2, "Rh(CH2CHCHCH2)Cp(g)": -1.8, "CpH(g)": 0.16, "CH2CHCHCH2(g)": 0.018}, "left_after_its_purge": {"I*": 4.3, "CCHCHC*": 1.8, "CCHCHCHC*": 1.6}}, {"dose": "CH3CH2I", "gases_given_off_less_taken_up": {"CH3CH2I(g)": -1.8, "C2H4(g)": 1.8, "H2(g)": 0.86, "I2(g)": 0.12, "HI(g)": 0.054, "I(g)": 0.0088}, "left_after_its_purge": {"I*": 5.5, "CCHCHC*": 1.8, "CCHCHCHC*": 1.7, "RhI3*": 0.075}}, {"dose": "H2", "gases_given_off_less_taken_up": {"H2(g)": -26, "CH4(g)": 14, "HI(g)": 1.5, "C2H4(g)": 0.26, "CpH(g)": 0.087, "CH2CHCHCH2(g)": 0.049, "C2H2(g)": 0.0052}, "left_after_its_purge": {"I*": 4.3}}]}, "simulated_window_up_to_400_°C": {"rev-vdW-DF2": "175 and 300 to 400 °C", "r²SCAN+rVV10": "50 and 150 to 400 °C", "optB88-vdW": "325 to 400 °C", "RPBE": "50 to 75 °C", "agreement": "All have one, but no temperature is in all of them.", "rev-vdW-DF2, if every adsorbate crowds every other": "50 to 125 and 325 to 400 °C", "rev-vdW-DF2, if a metal atom can join or leave the film with one halogen, as at a kink": "175 and 300 to 400 °C", "what the precursor's own deposition leaves of each window if its carbon can also become graphite with no barrier": {"rev-vdW-DF2": "175 and 300 to 400 °C", "r²SCAN+rVV10": "50 and 150 to 400 °C", "optB88-vdW": "325 to 400 °C", "RPBE": "50 to 75 °C"}, "caveat": "Within rev-vdW-DF2's window, a long dose of the precursor by itself favours solid C. It might go on decomposing on that solid, which the model can't show, so a real window may end far lower.", "solids_within_a_cycle": "At 350 °C rev-vdW-DF2 favours solid C after Rh(CH2CHCHCH2)Cp, by 0.97 eV an atom; and C after CH3CH2I, by 0.99 eV an atom. The model keeps such atoms on top, for another dose to remove, so a real film may be less pure, or that solid.", "self-limited growth, without the window's other conditions": {"rev-vdW-DF2": "125 and 175 to 400 °C", "r²SCAN+rVV10": "50 and 150 to 400 °C", "optB88-vdW": "150 to 400 °C", "RPBE": "50 to 75 and 325 to 400 °C"}}}